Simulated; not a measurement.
{"formula": "LiCa2SiN3", "space_group": "P2_1/c", "property": "elastic stiffness", "method": {"name": "r²SCAN, from the stresses under strains of about 1% with the atoms relaxed, at 0 K", "program": "dft", "known_error": "In our tests of r²SCAN on semiconductors and insulators without moments, the bulk modulus was typically 6% from the measured one (167 crystals), and the shear modulus 4%, mostly too high (57)."}, "notes": ["The constants are the independent ones, in Voigt's notation, with x along a and y in the plane of a and b.", "The first three moduli are a polycrystal's, as Hill's means of Reuss's and Voigt's bounds, and they give the sound speeds and the Debye temperature. The hydrostatic bulk modulus is a single crystal's, in the limit of zero pressure. The minimum conductivity is Cahill's estimate of what vibrations alone would carry in the same solid fully disordered, at high temperature, and isn't the crystal's.", "An elastically stable crystal can still have unstable vibrations.", "The remaining notes are on the crystal's structure and ground state.", "The gap in r²SCAN is typically 20 to 30% too narrow, by our tests."], "structure": {"cell": {"a": 6.214, "b": 5.935, "c": 9.608, "beta": 95.21}, "sites": [["Li", "4e", 0.1698, 0.1365, 0.0861], ["Ca", "4e", 0.0863, 0.6913, 0.169], ["Ca", "4e", 0.4457, 0.1313, 0.8413], ["Si", "4e", 0.3469, 0.5989, 0.9246], ["N", "4e", 0.2362, 0.0254, 0.275], ["N", "4e", 0.2382, 0.6374, 0.4512], ["N", "4e", 0.3562, 0.069, 0.5797]], "relaxed_in": "r²SCAN", "starting_structure": "a calculated one from the Materials Cloud three-dimensional crystals database, as copied in the data set Massive Atomic Diversity"}, "values": {"bulk_modulus_GPa": 78.6, "shear_modulus_GPa": 45.2, "young_modulus_GPa": 114, "poisson_ratio": 0.26, "elastically_stable": true, "elastic_constants_GPa": {"C11": 84.8, "C12": 46.8, "C13": 70.1, "C22": 150, "C23": 71.5, "C33": 199, "C44": 72.3, "C55": 59.3, "C66": 38.7, "C15": -22.8, "C25": -15.7, "C35": 0.8, "C46": -9.6}, "density_g_per_cm3": 2.96, "hydrostatic_bulk_modulus_GPa": 67.1, "bulk_modulus_bounds_GPa": [67.1, 90.1], "shear_modulus_bounds_GPa": [39.9, 50.4], "universal_anisotropy_index": 1.7, "bulk_over_shear_modulus": 1.74, "young_moduli_along_x_y_z_GPa": [49.2, 115, 125], "linear_compressibilities_along_x_y_z_per_TPa": [11.5, 3.86, -0.43], "longitudinal_sound_speed_km_per_s": 6.85, "transverse_sound_speed_km_per_s": 3.91, "mean_sound_speed_km_per_s": 4.34, "debye_temperature_K": 556, "minimum_lattice_thermal_conductivity_W_per_m_K": 1.5}, "ground_state": {"method": "r²SCAN", "program": "dft", "energy_above_hull_meV_per_atom": 49, "magnetic_order": "none"}, "run_times": {"this_property": ["r²SCAN relaxation in a fixed cell for the elastic constants, 9 runs (28 atoms, 60 k-points): from 13 s (3 steps) to 33 s (5 steps) on 16 vCPUs (AMD EPYC), summing to 3.2 min."]}}